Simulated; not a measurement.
{"series": "Selective deposition: each precursor, with no inhibitor, on two surfaces. The first is bare WC(0001), ending in W, and the second is amorphous SiO₂ with 4.1 OH per nm²", "what_changes": "the precursor", "about": "These values are gathered from the members' own records, and the series may have further members that aren't given here. A pair of members is compared in the methods that have both. The methods disagree on it if two put it in opposite orders, each by more than any stated margin, and it's otherwise too close to tell if one is within that margin. Signs are counted likewise. A percentage is null where the mean size is within the margin. Agreement between methods doesn't show that they're right.", "quantities": [{"quantity": "log₁₀ of the precursor's uptake on the first surface over that on the second, at 250 °C", "methods_and_checks": ["Plane-wave PAW DFT, on periodic slabs. Learned potentials quenched any glass and proposed the poses and paths, and r²SCAN+rVV10 refined the lowest, so it gives the structures, bond lengths and charges. The other functionals' energies are single points on those structures, with hybrids only where the slab has a gap. A lower pose or path may exist, and only a few sorts of first reaction were searched. Rates are by transition-state theory, with the precursor at 10 Pa, and some vibrations only estimated. They can't exceed the collisions, so methods that reach that limit agree whatever their barriers. The precursor's uptake is how often an empty site gains it for at least a second. Where the bound molecule stays that long, every collision is assumed to count, less any that a calculated saddle before that state turns back. Otherwise it's the collisions times the chance of its likeliest reaction that leaves its central atom there. It has a range where a product can fall back or carry that atom off, or where the whole molecule, if it ignored its neighbours, would fill most sites but leaves within a second, as the further step that uses that state up takes a second or no time. Where r²SCAN+rVV10 has a by-product leave within that second, its calculated exit is the further step, and gives no range. A method that gives a member such a range has no value for it, so the tallies leave it out, and can overstate the agreement. An H that splits off on a metal is assumed not to return. rev-vdW-DF2 and optB88-vdW are close kin, so their agreement shows little. A star marks what is bound to the surface, and ·H a molecule or ligand that has taken up a hydrogen. This method's transition states missed our check against measurements: r²SCAN+rVV10 put 18 of 19, mostly of small molecules on silicon and metals, lower against the gas than experiments do, and was off by 0.38 eV on average (76% of their mean size, or 3.7 decades in a rate at 250 °C), and rev-vdW-DF2 by 0.30 eV (59%). A second check judged r²SCAN+rVV10's mean errors by pass marks that we fixed beforehand. Its measurements are mostly of small molecules, and its desorptions mostly of weakly bound ones, near 200 K. The 55 free-energy barriers to desorption from metals were 22% off, mostly too high, which passes, but is no better than guessing one value for all (rev-vdW-DF2 was 30% off, mostly too low, and misses). Without Au and Ag r²SCAN+rVV10's error is 32%, which would miss. The 31 on bare oxides and graphite were 18% off, which passes (rev-vdW-DF2 was 29% off, and misses). The 20 prefactors of desorption were 1.5 decades off, mostly too high, which only just passes, but is no better than guessing one value for all. The 16 free-energy barriers to a first reaction on metals were 26% off, mostly too low, which misses (rev-vdW-DF2 was 26% off, mostly too low, and misses). The 14 free-energy barriers to a layer's decomposition on metals were 51% off, mostly too high, which misses, and is no better than guessing one value for all (rev-vdW-DF2 was 50% off, and misses). The worst was four times too high, in a perfect layer that left its fragments no free site, and 3 more layers gave no value. The 10 chances that a precursor reacts at a collision were 4.2 decades off, too high in 8, which misses, and is no better than guessing one value for all (rev-vdW-DF2 was 4.0 decades off, too high in 8, and misses). About half of those references are our estimates from the dose that saturates a face, whereas the calculation is for its best site. The 12 chances that H₂ or CH₄ reacts at a collision with a metal were 1.6 decades off, too high in 12, which passes (rev-vdW-DF2 was 1.0 decades off, too high in 10, and passes). The 43 full layers' densities were 27% off, which misses. On metals the outcome was right for 42 of 43 molecules that react on heating, and 18 of 27 that leave whole, which misses. Another 5 of its slowest cases hadn't ended. No rate was checked for a precursor of Mo, Ru or Hf, on a native oxide, or for any precursor on a layer. Such calculations failed our test of whether they predict a measured selectivity. A kinetic rule, which we fixed beforehand, turned their energies into a call of growth on one surface, on the other, or with no selectivity. It was right for 22 of 50 published cases (44%), where always saying “no selectivity” is right for 25. Of the 25 selective cases it got 6 and had 3 backwards, and it called 9 of the other 25 selective. Where all the functionals agreed it was right for 19 of 38. On 24 further cases it got 11, as does that same guess. This tests the slabs, the energies and that rule together, and says nothing of any one energy's accuracy. The simpler comparisons of rates that are given here weren't tested themselves, and neither they nor the methods' agreement should be read as a forecast of whether or where a film grows. Each surface is one small, ideal patch, which is taken to stay as it is. A rate is that of the most reactive site that was found, however scarce, so a face with few such sites can seem as reactive as one with many. Steps, grain boundaries, dirt, later reactions, the precursor's decomposition in the gas and the growth of nuclei are left out, so a ratio of first steps' rates isn't a film's selectivity."], "members": [{"member": "Hf(NEtMe)₄ [tetrakis(ethylmethylamido)hafnium]", "note": "By r²SCAN+rVV10, on WC(0001) the precursor binds by 3.9 eV and stays, and is assumed to be taken up at every collision, which is an upper limit, as any barrier on its way in is left out. On SiO₂ the precursor is taken up by reacting (O–H* + Hf(NEtMe)₄ → O–Hf(NEtMe)₃* + HNEtMe, with further changes of bonds), at about 10^4 s⁻¹. On SiO₂ DFT didn't search for a barrier on the way to that path's start, so the rate may be too high. Its calculated uptake is within tenfold on the two by all 3 methods. It's over 1 s⁻¹ on both by all 3 methods. Its binding on WC(0001) has these doubts. The bound molecule comes within 2.4 Å of its periodic image, so its energy includes that contact. The search for poses also met a reacted state (Hf(NEtMe)₄ → HfC₁₂H₃₁N₄* + H*) at about -5.3 eV in r²SCAN+rVV10, below the bound molecule and every product on the surface that is given. No path to it is given, so the molecule may be held more firmly than these values and rates suggest. Its reaction on SiO₂ has these doubts. Bonds other than its own changed too, and the energies include that.", "r²SCAN+rVV10": 0.0, "rev-vdW-DF2": 0.0, "optB88-vdW": 0.0}, {"member": "HfCl₄ [hafnium tetrachloride]", "note": "By r²SCAN+rVV10, on WC(0001) the precursor binds by 2.6 eV and stays, and is assumed to be taken up at every collision, which is an upper limit, as any barrier on its way in is left out. On WC(0001) its bound state already has a bond far longer than in the gas, and so is partly reacted. On SiO₂ the precursor is taken up by reacting (O–H* + HfCl₄ → O–HfCl₃* + HCl), at about 10^4 s⁻¹. Its calculated uptake is within tenfold on the two by all 3 methods. It's over 1 s⁻¹ on both by all 3 methods. Its binding on WC(0001) has these doubts. The bound molecule has a bond far longer than in the gas (Hf–Cl, by 22%), so it's only loosely called whole. The search for poses also met a reacted state (HfCl₄ → HfCl₂* + Cl* + Cl*) at about -3.0 eV in r²SCAN+rVV10, below the bound molecule and every product on the surface that is given. No path to it is given, so the molecule may be held more firmly than these values and rates suggest.", "r²SCAN+rVV10": 0.0, "rev-vdW-DF2": 0.4, "optB88-vdW": 0.0}, {"member": "HfCp(NMe₂)₃ [(cyclopentadienyl)tris(dimethylamido)hafnium]", "note": "By r²SCAN+rVV10, on WC(0001) the precursor binds by 3.5 eV and stays, and is assumed to be taken up at every collision, which is an upper limit, as any barrier on its way in is left out. On SiO₂ the precursor is taken up by reacting (O–H* + HfCp(NMe₂)₃ → O–Hf(C₅H₅)(NMe₂)₂* + HNMe₂), at about 10^4 s⁻¹. Its calculated uptake is within tenfold on the two by all 3 methods. It's over 1 s⁻¹ on both by all 3 methods. Its binding on SiO₂ has these doubts. One of its paths starts from a minimum at about -1.8 eV in r²SCAN+rVV10, which lies below the bound molecule but wasn't counted as whole. A molecule that settles there is held more firmly, and may face higher barriers, than is given.", "r²SCAN+rVV10": 0.0, "rev-vdW-DF2": 0.0, "optB88-vdW": 0.0}, {"member": "Mo(CO)₆ [hexacarbonylmolybdenum]", "note": "By r²SCAN+rVV10, on WC(0001) the precursor binds by 5.2 eV and stays, and is assumed to be taken up at every collision, which is an upper limit, as any barrier on its way in is left out. On SiO₂ the precursor is taken up by reacting (Mo(CO)₆ → Mo(CO)₅* + CO), at about 10^-5 s⁻¹. Its calculated uptake is at least tenfold faster on WC(0001) by all 3 methods.", "r²SCAN+rVV10": 8.8, "rev-vdW-DF2": 10.3, "optB88-vdW": 6.6}, {"member": "MoCl₅ [molybdenum pentachloride]", "note": "By r²SCAN+rVV10, on WC(0001) the precursor binds by 6.5 eV and stays, and is assumed to be taken up at every collision, which is an upper limit, as any barrier on its way in is left out. On WC(0001) its bound state already has a bond far longer than in the gas, and so is partly reacted. On SiO₂ the precursor is taken up by reacting (O–H* + MoCl₅ → O–MoCl₄* + HCl), at about 10^3 s⁻¹. Its calculated uptake is at least tenfold faster on WC(0001) by r²SCAN+rVV10 and rev-vdW-DF2, but within tenfold on the two by optB88-vdW. It's over 1 s⁻¹ on both by all 3 methods. Its binding on WC(0001) has these doubts. The bound molecule has a bond far longer than in the gas (Mo–Cl, by 27%), so it's only loosely called whole. The search for poses also met a reacted state (MoCl₅ → MoCl₃* + Cl* + Cl*) at about -7.3 eV in r²SCAN+rVV10, below the bound molecule and every product on the surface that is given. No path to it is given, so the molecule may be held more firmly than these values and rates suggest. Its reaction on SiO₂ has these doubts. Another proposed path, which might be lower, came to nothing in DFT.", "r²SCAN+rVV10": 1.0, "rev-vdW-DF2": 2.0, "optB88-vdW": 0.0}, {"member": "MoOCl₄ [tetrachlorooxomolybdenum]", "note": "By r²SCAN+rVV10, on WC(0001) the precursor binds by 3.8 eV and stays, and is assumed to be taken up at every collision, which is an upper limit, as any barrier on its way in is left out. On SiO₂ the precursor is taken up by reacting (O–H* + MoOCl₄ → O–MoOCl₃* + HCl), at about 10^1 s⁻¹. On SiO₂ that reaction may have an easier way than the one that is given, so the rate may be too low. Its calculated uptake is at least tenfold faster on WC(0001) by all 3 methods. It's over 1 s⁻¹ on both by all 3 methods. Its reaction on SiO₂ has these doubts. Its top is that of an earlier step, on the one way that DFT traced back from its path's start, and another way might be lower.", "r²SCAN+rVV10": 2.7, "rev-vdW-DF2": 3.6, "optB88-vdW": 2.4}, {"member": "Ru(tmm)(CO)₃ [tricarbonyl(trimethylenemethane)ruthenium]", "note": "By r²SCAN+rVV10, on WC(0001) the precursor binds by 6.3 eV and stays, and is assumed to be taken up at every collision, which is an upper limit, as any barrier on its way in is left out. On WC(0001) its bound state already has a bond far longer than in the gas, and so is partly reacted. On SiO₂ the precursor is taken up by reacting (O–H* + Ru(tmm)(CO)₃ → O–Ru(CO)₃(tmm·H)*), at about 10^-4 s⁻¹. Its calculated uptake is at least tenfold faster on WC(0001) by all 3 methods. Its binding on WC(0001) has these doubts. The bound molecule has a bond far longer than in the gas (Ru–C, by 69%), so it's only loosely called whole. Its binding, and the barriers that count from it, are those of a molecule that has already opened or partly come apart. Its reaction on SiO₂ has these doubts. Its reaction energy is that of a lower form of the product, to which no way was calculated.", "r²SCAN+rVV10": 8.0}, {"member": "RuCp₂ [bis(cyclopentadienyl)ruthenium]", "note": "By r²SCAN+rVV10, on WC(0001) the precursor binds by 2.3 eV and stays, and is assumed to be taken up at every collision, which is an upper limit, as any barrier on its way in is left out. On WC(0001) its bound state already has a bond far longer than in the gas, and so is partly reacted. On SiO₂ the precursor is taken up by reacting (O–H* + RuCp₂ → O–Ru(C₅H₅)* + CpH), at under 10^-10 s⁻¹. Its calculated uptake is at least tenfold faster on WC(0001) by all 3 methods. Its binding on WC(0001) has these doubts. The bound molecule has a bond far longer than in the gas (Ru–C, by 25%), so it's only loosely called whole. The lowest pose, at -3.30 eV in r²SCAN+rVV10, has one of the molecule's own bonds open. It isn't taken as the bound molecule, as a reaction's path opens such a bond on its way. That can be easy, and a molecule that settles in that pose is held more firmly, and may face higher barriers, than is given. No result was reached for scission of its Ru–C₅H₅ bond, which might be fast.", "r²SCAN+rVV10": 14.6, "rev-vdW-DF2": 14.6, "optB88-vdW": 11.6}, {"member": "RuO₄ [ruthenium tetroxide]", "note": "By r²SCAN+rVV10, on WC(0001) the precursor binds by 7.7 eV and stays, and is assumed to be taken up at every collision, which is an upper limit, as any barrier on its way in is left out. On WC(0001) its bound state already has a bond far longer than in the gas, and so is partly reacted. On SiO₂ the precursor is taken up by reacting (O–H* + RuO₄ → O–RuO₃(OH)*), at under 10^-10 s⁻¹, or at about 10^-6 s⁻¹ if that product, which can fall back, is used up at once. Its calculated uptake is at least tenfold faster on WC(0001) by all 3 methods. Its binding on WC(0001) has these doubts. The bound molecule has a bond far longer than in the gas (Ru–O, by 23%), so it's only loosely called whole. The search for poses also met a reacted state (RuO₄ → Ru* + O* + O* + O* + O*) at about -15.2 eV in r²SCAN+rVV10, below the bound molecule and every product on the surface that is given. No path to it is given, so the molecule may be held more firmly than these values and rates suggest."}], "agreement": {"margin": 1.0, "all methods": {"on_each_member's_sign": {"agree": 3, "disagree": 0, "too_close_to_tell": 4}, "on_each_pair's_order": {"agree": 15, "disagree": 0, "too_close_to_tell": 6}}, "rev-vdW-DF2 against r²SCAN+rVV10": {"on_each_member's_sign": {"agree": 3, "disagree": 0, "too_close_to_tell": 4}, "on_each_pair's_order": {"agree": 15, "disagree": 0, "too_close_to_tell": 6}, "mean_difference": 0.543, "mean_absolute_difference_as_percent_of_the_mean_size": 14.0, "mean_absolute_difference_in_changes_between_members_as_percent_of_their_mean_size": 11.5}, "optB88-vdW against r²SCAN+rVV10": {"on_each_member's_sign": {"agree": 3, "disagree": 0, "too_close_to_tell": 4}, "on_each_pair's_order": {"agree": 15, "disagree": 0, "too_close_to_tell": 6}, "mean_difference": -0.929, "mean_absolute_difference_as_percent_of_the_mean_size": 24.0, "mean_absolute_difference_in_changes_between_members_as_percent_of_their_mean_size": 22.5}}}, {"quantity": "the precursor's binding energy on the first clean surface less that on the second, in eV, which is negative where the first binds it more strongly", "methods_and_checks": ["Plane-wave PAW DFT, on periodic slabs. Learned potentials quenched any glass and proposed the poses and paths, and r²SCAN+rVV10 refined the lowest, so it gives the structures, bond lengths and charges. The other functionals' energies are single points on those structures, with hybrids only where the slab has a gap. A lower pose or path may exist, and only a few sorts of first reaction were searched. This method's transition states missed our check against measurements: r²SCAN+rVV10 put 18 of 19, mostly of small molecules on silicon and metals, lower against the gas than experiments do, and was off by 0.38 eV on average (76% of their mean size, or 3.7 decades in a rate at 250 °C), and rev-vdW-DF2 by 0.30 eV (59%). A second check judged r²SCAN+rVV10's mean errors by pass marks that we fixed beforehand. Its measurements are mostly of small molecules, and its desorptions mostly of weakly bound ones, near 200 K. The 55 free-energy barriers to desorption from metals were 22% off, mostly too high, which passes, but is no better than guessing one value for all (rev-vdW-DF2 was 30% off, mostly too low, and misses). Without Au and Ag r²SCAN+rVV10's error is 32%, which would miss. The 31 on bare oxides and graphite were 18% off, which passes (rev-vdW-DF2 was 29% off, and misses). The 20 prefactors of desorption were 1.5 decades off, mostly too high, which only just passes, but is no better than guessing one value for all. The 16 free-energy barriers to a first reaction on metals were 26% off, mostly too low, which misses (rev-vdW-DF2 was 26% off, mostly too low, and misses). The 14 free-energy barriers to a layer's decomposition on metals were 51% off, mostly too high, which misses, and is no better than guessing one value for all (rev-vdW-DF2 was 50% off, and misses). The worst was four times too high, in a perfect layer that left its fragments no free site, and 3 more layers gave no value. The 10 chances that a precursor reacts at a collision were 4.2 decades off, too high in 8, which misses, and is no better than guessing one value for all (rev-vdW-DF2 was 4.0 decades off, too high in 8, and misses). About half of those references are our estimates from the dose that saturates a face, whereas the calculation is for its best site. The 12 chances that H₂ or CH₄ reacts at a collision with a metal were 1.6 decades off, too high in 12, which passes (rev-vdW-DF2 was 1.0 decades off, too high in 10, and passes). The 43 full layers' densities were 27% off, which misses. On metals the outcome was right for 42 of 43 molecules that react on heating, and 18 of 27 that leave whole, which misses. Another 5 of its slowest cases hadn't ended. No rate was checked for a precursor of Mo, Ru or Hf, on a native oxide, or for any precursor on a layer. These are calculated steps on ideal slabs, and no forecast of whether or where a film grows, even where the methods agree. A rule that we built on such steps called 22 of 50 published cases of selective deposition rightly (44%), where always saying “no selectivity” gets 25."], "members": [{"member": "Hf(NEtMe)₄ [tetrakis(ethylmethylamido)hafnium]", "note": "Its binding on WC(0001) has these doubts. The bound molecule comes within 2.4 Å of its periodic image, so its energy includes that contact. The search for poses also met a reacted state (Hf(NEtMe)₄ → HfC₁₂H₃₁N₄* + H*) at about -5.3 eV in r²SCAN+rVV10, below the bound molecule and every product on the surface that is given. No path to it is given, so the molecule may be held more firmly than these values and rates suggest.", "r²SCAN+rVV10": -2.24, "rev-vdW-DF2": -2.04, "optB88-vdW": -1.66}, {"member": "HfCl₄ [hafnium tetrachloride]", "note": "Its binding on WC(0001) has these doubts. The bound molecule has a bond far longer than in the gas (Hf–Cl, by 22%), so it's only loosely called whole. The search for poses also met a reacted state (HfCl₄ → HfCl₂* + Cl* + Cl*) at about -3.0 eV in r²SCAN+rVV10, below the bound molecule and every product on the surface that is given. No path to it is given, so the molecule may be held more firmly than these values and rates suggest.", "r²SCAN+rVV10": -1.29, "rev-vdW-DF2": -1.37, "optB88-vdW": -1.07}, {"member": "HfCp(NMe₂)₃ [(cyclopentadienyl)tris(dimethylamido)hafnium]", "note": "Its binding on SiO₂ has these doubts. One of its paths starts from a minimum at about -1.8 eV in r²SCAN+rVV10, which lies below the bound molecule but wasn't counted as whole. A molecule that settles there is held more firmly, and may face higher barriers, than is given.", "r²SCAN+rVV10": -2.2, "rev-vdW-DF2": -2.0, "optB88-vdW": -1.62}, {"member": "Mo(CO)₆ [hexacarbonylmolybdenum]", "r²SCAN+rVV10": -4.42, "rev-vdW-DF2": -4.01, "optB88-vdW": -3.48}, {"member": "MoCl₅ [molybdenum pentachloride]", "note": "Its binding on WC(0001) has these doubts. The bound molecule has a bond far longer than in the gas (Mo–Cl, by 27%), so it's only loosely called whole. The search for poses also met a reacted state (MoCl₅ → MoCl₃* + Cl* + Cl*) at about -7.3 eV in r²SCAN+rVV10, below the bound molecule and every product on the surface that is given. No path to it is given, so the molecule may be held more firmly than these values and rates suggest.", "r²SCAN+rVV10": -5.4, "rev-vdW-DF2": -5.05, "optB88-vdW": -4.66}, {"member": "MoOCl₄ [tetrachlorooxomolybdenum]", "r²SCAN+rVV10": -2.86, "rev-vdW-DF2": -2.87, "optB88-vdW": -2.68}, {"member": "Ru(tmm)(CO)₃ [tricarbonyl(trimethylenemethane)ruthenium]", "note": "Its binding on WC(0001) has these doubts. The bound molecule has a bond far longer than in the gas (Ru–C, by 69%), so it's only loosely called whole. Its binding, and the barriers that count from it, are those of a molecule that has already opened or partly come apart.", "r²SCAN+rVV10": -5.46, "rev-vdW-DF2": -5.14, "optB88-vdW": -4.52}, {"member": "RuCp₂ [bis(cyclopentadienyl)ruthenium]", "note": "Its binding on WC(0001) has these doubts. The bound molecule has a bond far longer than in the gas (Ru–C, by 25%), so it's only loosely called whole. The lowest pose, at -3.30 eV in r²SCAN+rVV10, has one of the molecule's own bonds open. It isn't taken as the bound molecule, as a reaction's path opens such a bond on its way. That can be easy, and a molecule that settles in that pose is held more firmly, and may face higher barriers, than is given. No result was reached for scission of its Ru–C₅H₅ bond, which might be fast.", "r²SCAN+rVV10": -1.3, "rev-vdW-DF2": -1.19, "optB88-vdW": -0.72}, {"member": "RuO₄ [ruthenium tetroxide]", "note": "Its binding on WC(0001) has these doubts. The bound molecule has a bond far longer than in the gas (Ru–O, by 23%), so it's only loosely called whole. The search for poses also met a reacted state (RuO₄ → Ru* + O* + O* + O* + O*) at about -15.2 eV in r²SCAN+rVV10, below the bound molecule and every product on the surface that is given. No path to it is given, so the molecule may be held more firmly than these values and rates suggest.", "r²SCAN+rVV10": -7.04, "rev-vdW-DF2": -6.69, "optB88-vdW": -6.61}], "agreement": {"margin": 0.05, "all methods": {"on_each_member's_sign": {"agree": 9, "disagree": 0}, "on_each_pair's_order": {"agree": 33, "disagree": 1, "too_close_to_tell": 2}}, "rev-vdW-DF2 against r²SCAN+rVV10": {"on_each_member's_sign": {"agree": 9, "disagree": 0}, "on_each_pair's_order": {"agree": 34, "disagree": 0, "too_close_to_tell": 2}, "mean_difference": 0.206, "mean_absolute_difference_as_percent_of_the_mean_size": 6.3, "mean_absolute_difference_in_changes_between_members_as_percent_of_their_mean_size": 8.3}, "optB88-vdW against r²SCAN+rVV10": {"on_each_member's_sign": {"agree": 9, "disagree": 0}, "on_each_pair's_order": {"agree": 33, "disagree": 1, "too_close_to_tell": 2}, "mean_difference": 0.577, "mean_absolute_difference_as_percent_of_the_mean_size": 16.1, "mean_absolute_difference_in_changes_between_members_as_percent_of_their_mean_size": 13.2}}}]}